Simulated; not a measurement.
{"formula": "Sc6CoSn2", "space_group": "P-62m", "property": "orbital make-up of the electronic states", "method": {"name": "r²SCAN, with Löwdin's projections of the states", "program": "our DFT code", "known_error": "In our tests on 61 crystals, our DFT code and VASP agreed within 0.05 eV on a centre and 1 point on a share nine times in ten, but another choice of orbitals often changes a share by 10 to 60% of itself, and typically moves a centre by 0.1 eV, or by 0.3 for an early metal's d and 0.7 for a metal's p."}, "notes": ["Our DFT code projects the states on free atoms' orbitals, made orthogonal by Löwdin's method, and our own script averages over energy, so counts and shares are approximate.", "A shell's centre is the mean energy of the middle 80% of its filled states, over all its element's atoms, and its marks are the means around their 10% and 90% points. Its count includes its share of the bonds, so a formally empty shell has one too.", "Energies are from the Fermi level, and states are counted down to −12 eV, or −17 for Sc 3d, Sn 5s and Sn 5p. A shell may have gaps between its marks, so its centre is a mean and needn't be a level. Weight in a distant band can pull a mark far out, and the centre too.", "Densities of states are of both spins, and are converged to about 5%, except beside narrow peaks and in dips. Those at the Fermi level are averaged over about 0.1 eV, so beside a steep edge they take in its tail.", "The rest of the states lies in shells that aren't named, such as most elements' outer s, or in no orbital, as between the atoms. Most metals' empty p shells aren't projected on, so their neighbours' counts and shares take in part of that weight.", "The d shell of Sc is wide enough to take in part of the neighbours' states, so its weight in the filled states and at the Fermi level can be too high.", "These states are calculated without spin–orbit coupling, which would split Sn 5p.", "The remaining notes are on the crystal's structure and ground state.", "r²SCAN puts the magnetic metals Cr, Fe and Co too low in energy beside many of their compounds, so one that has been made can seem unstable, most of all where that element is among its competing phases.", "r²SCAN can give a metal moments that are too large, or that the real one lacks, and can choose the wrong order."], "values": {"filled_shells": {"Sc 3d": {"electrons_per_atom": 1.8, "centre_eV": -1.4, "lower_mark_eV": -3.6, "upper_mark_eV": -0.2}, "Co 3d": {"electrons_per_atom": 7.9, "centre_eV": -1.7, "lower_mark_eV": -2.3, "upper_mark_eV": -0.9}, "Sn 5s": {"electrons_per_atom": 1.4, "centre_eV": -7.79, "lower_mark_eV": -8.8, "upper_mark_eV": -4.9}, "Sn 5p": {"electrons_per_atom": 3.4, "centre_eV": -2.51, "lower_mark_eV": -4.2, "upper_mark_eV": -1.0}}, "states_at_the_fermi_level_per_eV_per_atom": 0.77, "mean_states_per_eV_per_atom_in_ranges_from_the_fermi_level": {"−1.5 to 0 eV": 0.9, "−0.3 to 0 eV": 0.67, "0 to 0.3 eV": 0.76, "0 to 1.5 eV": 0.96}, "shares_at_the_fermi_level_percent": {"Sc 3d": 76, "Sn 5p": 7, "Co 3d": 6, "the rest": 11}, "states_at_the_fermi_level_per_eV_per_atom_of_its_element": {"Sc 3d": 0.88, "Co 3d": 0.43, "Sn 5s": 0.012, "Sn 5p": 0.23}}, "structure": {"cell": {"a": 7.951, "c": 3.608}, "sites": [["Sc", "3f", 0.3901, 0, 0], ["Sc", "3g", 0.764, 0, 0.5], ["Co", "1a", 0, 0, 0], ["Sn", "2d", "1/3", "2/3", 0.5]], "relaxed_in": "r²SCAN", "starting_structure": "a calculated one from the Alexandria database"}, "ground_state": {"method": "r²SCAN", "program": "our DFT code", "energy_above_hull_meV_per_atom": 27, "magnetic_order": "ferromagnetic"}, "notes_on_the_results": {"notes": ["Within 1.5 eV of the Fermi level the density of states, per eV and atom and averaged over about 0.1 eV, is highest (1.41) at the lower end of that range. Within 1.5 eV of the Fermi level it is lowest (0.51) at −0.80 eV."]}, "run_times": {"this_property": ["Our DFT code, r²SCAN single point with density of states (9 atoms, 250 k-points, 1,800-point k-mesh for the density of states, spin-polarised): 61 s on 16 vCPUs (AMD EPYC)."]}}